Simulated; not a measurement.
{"formula": "Cs2CoCl4", "space_group": "Pnma", "property": "altermagnetism and spin splitting", "method": {"name": "r²SCAN+U+rVV10 (U = 2.3 eV on Co)", "program": "dft", "known_error": "Its classing of a given order agreed with a second analysis for all 137 antiferromagnets in our tests, so it is as sure as the calculated order and structure."}, "notes": ["These values belong to the calculated collinear order, which may well not be the real one, and another order would have others.", "In the calculated order, spins are opposed in all of the Co–Co pairs at 6.20 Å and in none at 6.53 Å. The real crystal's pattern can be another.", "The remaining notes are on the crystal's structure and ground state.", "In our tests on five chlorides and bromides, the gap in r²SCAN with a U was up to 1.5 eV too narrow.", "r²SCAN+U+rVV10 can choose the wrong magnetic order, or give one to a crystal that really has none."], "caution": "The crystal's structure or ground state is in some doubt; see the notes after the results.", "structure": {"cell": {"a": 9.738, "b": 7.272, "c": 12.699}, "sites": [["Cs", "4c", 0.0234, 0.25, 0.17], ["Cs", "4c", 0.3603, 0.25, 0.8987], ["Co", "4c", 0.2635, 0.25, 0.5784], ["Cl", "4c", 0.1869, 0.25, 0.4098], ["Cl", "4c", 0.4949, 0.25, 0.6042], ["Cl", "8d", 0.172, -0.0035, 0.6535]], "relaxed_in": "r²SCAN+U+rVV10 (U = 2.3 eV on Co)", "starting_structure": "a calculated one from the Materials Project"}, "values": {"is_altermagnet": false, "largest_spin_moment_within_a_sphere_μB": 2.56, "best_other_order_less_best_altermagnet_meV_per_magnetic_atom": -0.6}, "measured": ["Measured: ordered moment 1.7 μB (for Co, give or take 0.4, at 0.08 K, by neutron diffraction, on a single crystal)."], "ground_state": {"method": "r²SCAN+U+rVV10", "program": "dft", "energy_above_hull_meV_per_atom": 0, "magnetic_order": "antiferromagnetic", "kind_of_order_is_decided_in_this_method": false}, "notes_on_the_results": {"notes": ["It isn't an altermagnet, since an inversion takes one spin's atoms to the other's, which makes the two spins' bands the same at every k-point. Of the orders that were searched, the best altermagnet lies 0.6 meV per Co higher. That compares the best order of each sort on the structure and k-points of the search's rougher runs, and so leaves out what each gains by relaxing.", "The remaining notes are on the crystal's structure and ground state.", "The magnetic order is undecided, since the lowest states are too close to rank with confidence.", "The gap depends on the order: in r²SCAN+U+rVV10 and on the same k-points, another state, with a net moment of 1.5 μB per formula unit, has a gap that is 0.06 eV narrower."]}}